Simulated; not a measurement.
{"formula": "MnFe6Al3", "space_group": "P2_1/m", "property": "plasma frequency and Fermi velocity", "method": {"name": "r²SCAN", "program": "The DFT code and BoltzTraP2 26.3.1", "known_error": "In our tests on 28 metals, its plasma frequencies missed the measured ones by 13% in the median and were mostly too high, most of all in the magnets Fe and FeSn, at 1.7 and 2.6 times the measured."}, "notes": ["BoltzTraP2 interpolated the bands from 13542 irreducible k-points. The sums over the Fermi surface are at 300 K, without spin–orbit coupling. The plasma frequency is Drude's, unscreened. All electrons are taken to have one mean free path λ, which isn't calculated. Correlations that make electrons heavier are left out.", "These are the figures of the magnetic order that is given, and can change much with that order.", "The remaining notes are on the crystal's structure and ground state.", "r²SCAN puts the magnetic metals Cr, Fe and Co too low in energy beside many of their compounds, so one that has been made can seem unstable, most of all where that element is among its competing phases.", "r²SCAN can give a metal moments that are too large, or that the real one lacks, and can choose the wrong order."], "caution": "The crystal's structure or ground state is in some doubt; see the notes after the results.", "values": {"plasma_frequency_eV": 3.95, "rms_fermi_velocity_1e5_m_per_s": 3.92, "resistivity_times_mean_free_path_1e-16_ohm_m2": 16.1, "lowest_plasma_frequency_eV": 3.21, "highest_plasma_frequency_eV": 4.42, "resistivity_times_mean_free_path_along_best_axis_1e-16_ohm_m2": 12.4, "resistivity_times_mean_free_path_along_worst_axis_1e-16_ohm_m2": 21.0, "spin_polarisation_of_current_percent": 83}, "structure": {"cell": {"a": 6.276, "b": 4.028, "c": 10.891, "beta": 114.41}, "sites": [["Mn", "2e", -0.0262, 0.25, 0.4152], ["Fe", "2e", 0.0843, 0.25, 0.739], ["Fe", "2e", 0.2971, 0.25, 0.3277], ["Fe", "2e", 0.5016, 0.25, 0.9395], ["Fe", "2e", 0.6979, 0.25, 0.5408], ["Fe", "2e", 0.7659, 0.25, 0.8197], ["Fe", "2e", 0.9, 0.25, 0.136], ["Al", "2e", 0.1709, 0.25, 0.0144], ["Al", "2e", 0.3659, 0.25, 0.6135], ["Al", "2e", 0.5789, 0.25, 0.2119]], "relaxed_in": "r²SCAN", "starting_structure": "a calculated one from the Alexandria database"}, "ground_state": {"method": "r²SCAN", "program": "dft", "energy_above_hull_meV_per_atom": 69, "magnetic_order": "ferromagnetic"}, "notes_on_the_results": {"notes": ["The plasma frequency is 4.42 eV along b, 4.13 at 14° from c and 3.21 at 14° from the normal to the bc plane, with a root mean square of 3.95.", "The resistivity times λ is 12.4 × 10⁻¹⁶ Ω m² along b, 17.0 at 11° from c and 21.0 at 11° from the normal to the bc plane, with a harmonic mean of 16.1.", "The mean plasma frequency is 3.79 eV for the majority spin and 1.14 eV for the minority spin, which add in squares. In these sums the two spins have 0.19 and 0.30 states per eV and atom, with root-mean-square velocities of 6.02 and 1.45 × 10⁵ m/s. With one relaxation time, the current's spin polarisation is 83%, in favour of the majority spin.", "The remaining notes are on the crystal's structure and ground state.", "The crystal's relaxation moved far from the starting structure."]}, "run_times": {"this_property": ["r²SCAN single point with band energies, 96 runs (20 atoms, 336 k-points, spin-polarised): from 50 s (bands at 226 k-points) to 99 s (bands at 251 k-points) on 16 vCPUs (AMD EPYC), summing to 2.0 h.", "BoltzTraP2, band interpolation and Boltzmann transport, 4 runs (20 atoms): from 8 s (19 bands, 91 irreducible k-points) to 18 s (22 bands, 1,702 irreducible k-points) on 4 vCPUs (AMD EPYC), summing to 51 s.", "BoltzTraP2, band interpolation and Boltzmann transport, 2 runs (20 atoms, 22 bands): 81 s (4,845 irreducible k-points) and 9.4 min (13,542 irreducible k-points) on 32 vCPUs.", "Together these used 38 vCPU-hours."]}}